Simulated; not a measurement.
{"formula": "Sr2EuRuO6", "space_group": "P2_1/c", "property": "effective masses", "method": {"name": "r²SCAN without spin–orbit coupling or phonons, as the bare bands' conductivity masses, averaged over each edge's carriers at 300 K", "program": "The DFT code and BoltzTraP2 26.3.1", "known_error": "We have no test on magnets or on bands as narrow as its electrons', whose masses depend strongly on the functional, and whose real carriers often hop as small polarons."}, "notes": ["A carrier's mass is the harmonic mean over directions.", "The distance to the next band is the least at one k-point, among the states within 0.1 eV of the edge.", "Spin–orbit coupling on its heavy atoms can change the masses markedly.", "The moments are held in their order, which a real crystal may have lost at 300 K. Another order, even of nearly the same energy, can halve or double a heavy mass.", "Coordinates of k are in the reciprocal axes of the conventional cell.", "The remaining notes are on the crystal's structure and ground state.", "r²SCAN puts Eu's filled 4f levels too high, which narrows the gap of a compound of divalent Eu or closes it, and its volume can be 5% too small. It also binds trivalent Eu too weakly, by about 0.6 eV for each Eu atom beyond its usual error, in our test against measurement.", "Beside the open 4f shell of trivalent Ce, Eu or Yb, the gap in r²SCAN usually opens at the 4f levels, and was 4 to 8 times too narrow in our tests on five oxides.", "r²SCAN can choose the wrong magnetic order, or give one to a crystal that really has none."], "caution": "Some of these results are doubtful; see the notes after them.", "values": {"electron_mass_mₑ": 7.9, "electron_masses_by_direction_mₑ": {"along b": 6.4, "at 9° from a": 7.3, "at 9° from the normal to the ab plane": 11}, "electron_density_of_states_mass_mₑ": 7.0, "effective_density_of_conduction_states_at_300_K_per_cm3": 4.7e+20, "conduction_bottom_at": "zone-boundary point k = (0, 0.5, 0)", "distance_to_the_next_conduction_band_of_its_spin_eV": 0.73, "hole_mass_mₑ": 2.7, "hole_masses_by_direction_mₑ": {"normal to the ab plane": 1.9, "along a": 3.1, "along b": 3.9}, "hole_density_of_states_mass_mₑ": 2.9, "effective_density_of_valence_states_at_300_K_per_cm3": 1.2e+20, "valence_top_at": "zone-boundary point k = (0, 0, 0.5)", "distance_to_the_next_valence_band_of_its_spin_eV": 0.06}, "structure": {"cell": {"a": 5.786, "b": 5.887, "c": 9.987, "beta": 124.62}, "sites": [["Sr", "4e", 0.2614, 0.0408, 0.7508], ["Eu", "2a", 0, 0, 0], ["Ru", "2d", 0.5, 0, 0.5], ["O", "4e", 0.191, 0.0223, 0.2695], ["O", "4e", 0.272, 0.6929, 0.0412], ["O", "4e", 0.3543, 0.2301, 0.0444]], "relaxed_in": "r²SCAN", "starting_structure": "a calculated one from the Open Quantum Materials Database"}, "ground_state": {"method": "r²SCAN", "program": "dft", "energy_above_hull_meV_per_atom": 0, "magnetic_order": "antiferromagnetic"}, "notes_on_the_results": {"notes": ["HSE06 puts the conduction bottom at zone-boundary point k = (0, 0, 0.5), so the electrons' masses may differ from these.", "HSE06 puts the valence top at zone-boundary point k = (0.5, 0.5, 0), so the holes' masses may differ from these.", "The gap of these bands, 0.45 eV, is well under HSE06's, 2.42, but HSE06 can overstate the gaps of such compounds, so either may be the nearer.", "The real crystal may be a metal, without these band edges.", "The remaining notes are on the crystal's structure and ground state.", "Its Eu has a moment of about 6 μB, which marks it as trivalent, or nearly so. The real trivalent ion has no moment in its ground state, since its orbital moment, which is left out here, cancels its spin. r²SCAN also puts its one empty majority-spin 4f level at or just above the Fermi level, which closes any real gap or makes it far too narrow.", "The ground state leaves out spin–orbit coupling, which is strong on Ru, and can change or remove the moments, and with them the order and any gap."]}, "run_times": {"this_property": ["r²SCAN single point with band energies, 5 runs (20 atoms, 150 k-points, spin-polarised): from 49 s (bands at 101 k-points) to 71 s (bands at 320 k-points) on 16 vCPUs (AMD EPYC), summing to 5.2 min.", "BoltzTraP2, band interpolation and Boltzmann transport (20 atoms, 12 bands, 555 irreducible k-points): 13 s on 4 vCPUs (AMD EPYC).", "Together these used 84 vCPU-minutes."]}}